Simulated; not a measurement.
{"formula": "Ti4Ni2O", "space_group": "Fd-3m", "property": "magnetic order and moments", "units": {"net spin moment": "μB per formula unit", "spin moment of Ti": "μB", "spin moment of Ni": "μB"}, "notes": ["An atom's calculated moment is the spin within a sphere whose radius is about 0.4 of its shortest bond. That isn't what is measured: in an ionic crystal it leaves out part of the ion's spin, a tenth in one test. So no difference from a measured moment is worked out.", "The measured volume is a single paper's, mostly at room temperature, and other papers' can differ from it by 1 or 2%.", "A ground state's magnetic order is among collinear orders.", "A ground state's net spin moment is of the spins alone.", "A ground state's spin moment of Ti is of the spin within an atomic sphere.", "A ground state's spin moment of Ni is of the spin within an atomic sphere.", "A hybrid's magnetic order is among a few collinear orders from r²SCAN's search.", "The starting structure is a measured one from the Crystallography Open Database, with 28 atoms in the primitive cell.", "Each ground state has the lowest of a few collinear magnetic orders, which needn't be the real crystal's.", "A method without structure_from relaxed the crystal itself. Its time sums all of its runs on this crystal, with any search of magnetic orders. A method with structure_from starts from that ground state, whose runs its time leaves out, and so does one with relaxed_again_from, which then relaxes the crystal by its own method. Runs on elements and free atoms, which many crystals share, are mostly left out too. Machines differ, so like runs' times can differ severalfold. K-points are counted before symmetry."], "calculated": {"the local density approximation": [{"method": "LDA", "program": "our DFT code", "values": {"magnetic order": "none", "net spin moment": 0.0, "spin moment of Ti": 0.0, "spin moment of Ni": 0.0}, "volume_above_measured_percent": -6.8, "vCPU_hours": 2.2, "longest_run": "Our DFT code, LDA single point (28 atoms, 5×5×5 k-mesh, spin-polarised, light settings): 2.5 min on 4 vCPUs (Intel Xeon)"}], "GGAs": [{"method": "AM05", "program": "VASP 6.6.1", "values": {"magnetic order": "none", "net spin moment": 0.0, "spin moment of Ti": 0.0, "spin moment of Ni": 0.0}, "volume_above_measured_percent": -4.0}, {"method": "BLYP", "program": "our DFT code", "qualified_as": {"magnetic order": "undecided", "net spin moment": "in its own antiferromagnetic order"}, "values": {"magnetic order": "antiferromagnetic", "net spin moment": 0.0, "spin moment of Ti": 0.15, "spin moment of Ni": 0.08}, "volume_above_measured_percent": 3.4, "vCPU_hours": 2.2, "longest_run": "Our DFT code, BLYP single point with band energies (28 atoms, 6×6×6 k-mesh, bands at 29 k-points, spin-polarised): 1.8 min on 16 vCPUs (AMD EPYC)"}, {"method": "PBE", "program": "our DFT code", "qualified_as": {"magnetic order": "undecided", "net spin moment": "in its own antiferromagnetic order"}, "values": {"magnetic order": "antiferromagnetic", "net spin moment": 0.0, "spin moment of Ti": 0.15, "spin moment of Ni": 0.08}, "volume_above_measured_percent": 0.0, "vCPU_hours": 2.6, "longest_run": "Our DFT code, PBE single point (28 atoms, 5×5×5 k-mesh, spin-polarised, light settings): 2.5 min on 16 vCPUs (Intel Xeon)"}, {"method": "PBEsol", "program": "our DFT code", "qualified_as": {"magnetic order": "undecided", "net spin moment": "in its own antiferromagnetic order"}, "values": {"magnetic order": "antiferromagnetic", "net spin moment": 0.0, "spin moment of Ti": 0.12, "spin moment of Ni": 0.06}, "volume_above_measured_percent": -3.8, "vCPU_hours": 1.5, "longest_run": "Our DFT code, PBEsol single point (28 atoms, 7×7×7 k-mesh, spin-polarised): 3.9 min on 4 vCPUs (Intel Xeon)"}, {"method": "revPBE", "program": "our DFT code", "qualified_as": {"magnetic order": "undecided", "net spin moment": "in its own antiferromagnetic order"}, "values": {"magnetic order": "antiferromagnetic", "net spin moment": 0.0, "spin moment of Ti": 0.17, "spin moment of Ni": 0.09}, "volume_above_measured_percent": 1.9, "vCPU_hours": 7.0, "longest_run": "Our DFT code, revPBE single point (28 atoms, 5×5×5 k-mesh, spin-polarised, light settings): 4.8 min on 16 vCPUs (AMD EPYC)"}, {"method": "RPBE", "program": "our DFT code", "qualified_as": {"magnetic order": "undecided", "net spin moment": "in its own antiferromagnetic order"}, "values": {"magnetic order": "antiferromagnetic", "net spin moment": 0.0, "spin moment of Ti": 0.18, "spin moment of Ni": 0.09}, "volume_above_measured_percent": 2.6, "vCPU_hours": 6.2, "longest_run": "Our DFT code, RPBE single point (56 atoms, 108 k-points, spin-polarised): 2.7 min on 16 vCPUs (Intel Xeon)"}], "GGAs with dispersion forces": [{"method": "BEEF-vdW", "program": "VASP 6.6.1", "qualified_as": {"magnetic order": "undecided", "net spin moment": "in its own antiferromagnetic order"}, "values": {"magnetic order": "antiferromagnetic", "net spin moment": 0.0, "spin moment of Ti": 0.17, "spin moment of Ni": 0.09}, "volume_above_measured_percent": 0.8}, {"method": "optB86b-vdW", "program": "VASP 6.6.1", "qualified_as": {"magnetic order": "undecided"}, "values": {"magnetic order": "ferromagnetic", "net spin moment": 0.49, "spin moment of Ti": 0.07, "spin moment of Ni": 0.06}, "volume_above_measured_percent": -2.3}, {"method": "optB88-vdW", "program": "VASP 6.6.1", "qualified_as": {"magnetic order": "undecided"}, "values": {"magnetic order": "ferromagnetic", "net spin moment": 0.71, "spin moment of Ti": 0.11, "spin moment of Ni": 0.08}, "volume_above_measured_percent": -1.0}, {"method": "PBE+D3", "program": "our DFT code", "qualified_as": {"magnetic order": "undecided", "net spin moment": "in its own antiferromagnetic order"}, "values": {"magnetic order": "antiferromagnetic", "net spin moment": 0.0, "spin moment of Ti": 0.14, "spin moment of Ni": 0.07}, "volume_above_measured_percent": -3.8, "vCPU_hours": 2.0, "longest_run": "Our DFT code, PBE+D3 single point (28 atoms, 5×5×5 k-mesh, spin-polarised, light settings): 81 s on 16 vCPUs (AMD EPYC)"}, {"method": "rev-vdW-DF2", "program": "VASP 6.6.1", "qualified_as": {"magnetic order": "undecided"}, "values": {"magnetic order": "ferromagnetic", "net spin moment": 0.43, "spin moment of Ti": 0.06, "spin moment of Ni": 0.05}, "volume_above_measured_percent": -2.0}, {"method": "revPBE+D3", "program": "our DFT code", "qualified_as": {"magnetic order": "undecided", "net spin moment": "in its own antiferromagnetic order"}, "values": {"magnetic order": "antiferromagnetic", "net spin moment": 0.0, "spin moment of Ti": 0.13, "spin moment of Ni": 0.07}, "volume_above_measured_percent": -5.4, "vCPU_hours": 1.7, "longest_run": "Our DFT code, revPBE+D3 single point with band energies (28 atoms, 7×7×7 k-mesh, bands at 47 k-points, spin-polarised): 5.2 min on 4 vCPUs (Intel Xeon)"}, {"method": "rVV10", "program": "VASP 6.6.1", "qualified_as": {"magnetic order": "undecided"}, "values": {"magnetic order": "ferromagnetic", "net spin moment": 0.86, "spin moment of Ti": 0.12, "spin moment of Ni": 0.11}, "volume_above_measured_percent": 1.2}, {"method": "vdW-DF-cx", "program": "VASP 6.6.1", "qualified_as": {"magnetic order": "undecided"}, "values": {"magnetic order": "ferromagnetic", "net spin moment": 0.38, "spin moment of Ti": 0.06, "spin moment of Ni": 0.04}, "volume_above_measured_percent": -3.3}, {"method": "vdW-DF2", "program": "VASP 6.6.1", "qualified_as": {"magnetic order": "undecided", "net spin moment": "in its own antiferromagnetic order"}, "values": {"magnetic order": "antiferromagnetic", "net spin moment": 0.0, "spin moment of Ti": 0.16, "spin moment of Ni": 0.09}, "volume_above_measured_percent": 5.5}, {"method": "vdW-DF3-opt2", "program": "VASP 6.6.1", "qualified_as": {"magnetic order": "undecided"}, "values": {"magnetic order": "ferromagnetic", "net spin moment": 0.36, "spin moment of Ti": 0.05, "spin moment of Ni": 0.04}, "volume_above_measured_percent": -2.4}], "meta-GGAs": [{"method": "LAK", "program": "VASP 6.6.1", "values": {"magnetic order": "ferromagnetic", "net spin moment": 3.17, "spin moment of Ti": 0.46, "spin moment of Ni": 0.59}, "volume_above_measured_percent": 2.8}, {"method": "MS2", "program": "VASP 6.6.1", "qualified_as": {"magnetic order": "undecided"}, "notes": ["In our tests on magnetic metals, MS2's runs in VASP on one structure settled in states up to 0.17 eV per atom apart."], "values": {"magnetic order": "ferromagnetic", "net spin moment": 2.05, "spin moment of Ti": 0.3, "spin moment of Ni": 0.27}, "volume_above_measured_percent": -1.8}, {"method": "revTPSS", "program": "VASP 6.6.1", "qualified_as": {"magnetic order": "undecided", "net spin moment": "in its own antiferromagnetic order"}, "values": {"magnetic order": "antiferromagnetic", "net spin moment": 0.0, "spin moment of Ti": 0.15, "spin moment of Ni": 0.09}, "volume_above_measured_percent": -2.9}, {"method": "r²SCAN", "program": "our DFT code", "notes": ["In our tests r²SCAN made most magnetic metals' net moments too large, a few by over half. A weak moment can be several times too large, and even a large one may not be real."], "values": {"magnetic order": "ferromagnetic", "net spin moment": 3.1, "spin moment of Ti": 0.46, "spin moment of Ni": 0.42}, "volume_above_measured_percent": -1.1, "vCPU_hours": 38, "longest_run": "Our DFT code, r²SCAN single point (112 atoms, 32 k-points, spin-polarised, light settings): 48 min on 32 vCPUs (AMD EPYC)"}, {"method": "r²SCAN", "program": "VASP 6.6.1", "qualified_as": {"magnetic order": "undecided"}, "notes": ["In our tests r²SCAN made most magnetic metals' net moments too large, a few by over half. A weak moment can be several times too large, and even a large one may not be real."], "values": {"magnetic order": "ferromagnetic", "net spin moment": 3.03, "spin moment of Ti": 0.45, "spin moment of Ni": 0.41}, "volume_above_measured_percent": -1.2}, {"method": "r²SCAN+D3", "program": "our DFT code", "notes": ["In our tests, without D3, r²SCAN made most magnetic metals' net moments too large, a few by over half. A weak moment can be several times too large, and even a large one may not be real."], "values": {"magnetic order": "ferromagnetic", "net spin moment": 2.68, "spin moment of Ti": 0.39, "spin moment of Ni": 0.35}, "volume_above_measured_percent": -3.0, "vCPU_hours": 32, "longest_run": "Our DFT code, r²SCAN+D3 single point (112 atoms, 32 k-points, spin-polarised, light settings): 39 min on 32 vCPUs (AMD EPYC)"}, {"method": "r²SCAN+D4", "program": "our DFT code", "notes": ["In our tests, without D4, r²SCAN made most magnetic metals' net moments too large, a few by over half. A weak moment can be several times too large, and even a large one may not be real."], "values": {"magnetic order": "ferromagnetic", "net spin moment": 2.8, "spin moment of Ti": 0.41, "spin moment of Ni": 0.37}, "volume_above_measured_percent": -1.9, "vCPU_hours": 38, "longest_run": "Our DFT code, r²SCAN+D4 single point (112 atoms, 32 k-points, spin-polarised, light settings): 41 min on 32 vCPUs (AMD EPYC)"}, {"method": "r²SCAN+rVV10", "program": "our DFT code", "notes": ["In our tests, without rVV10, r²SCAN made most magnetic metals' net moments too large, a few by over half. A weak moment can be several times too large, and even a large one may not be real."], "values": {"magnetic order": "ferromagnetic", "net spin moment": 2.74, "spin moment of Ti": 0.4, "spin moment of Ni": 0.36}, "volume_above_measured_percent": -2.1, "vCPU_hours": 36, "longest_run": "Our DFT code, r²SCAN+rVV10 single point (112 atoms, 32 k-points, spin-polarised, light settings): 49 min on 32 vCPUs (AMD EPYC)"}], "hybrid functionals": [{"method": "B3LYP", "program": "our DFT code", "qualified_as": {"magnetic order": "undecided"}, "values": {"magnetic order": "ferromagnetic", "net spin moment": 3.67, "spin moment of Ti": 0.56, "spin moment of Ni": 0.51}, "volume_above_measured_percent": 1.3, "vCPU_hours": 173, "longest_run": "Our DFT code, B3LYP relaxation (56 atoms, 16 k-points, spin-polarised, 7 steps): 3.0 h on 32 vCPUs (AMD EPYC)"}, {"method": "HSE06", "program": "our DFT code", "qualified_as": {"magnetic order": "undecided"}, "values": {"magnetic order": "ferromagnetic", "net spin moment": 3.54, "spin moment of Ti": 0.52, "spin moment of Ni": 0.57}, "volume_above_measured_percent": -1.5, "vCPU_hours": 124, "longest_run": "Our DFT code, HSE06 relaxation (56 atoms, 16 k-points, spin-polarised, 6 steps): 2.0 h on 32 vCPUs (AMD EPYC)"}, {"method": "HSE06+D3", "program": "our DFT code", "qualified_as": {"magnetic order": "its energy against the other sort of order wasn't established"}, "values": {"magnetic order": "ferromagnetic", "net spin moment": 3.32, "spin moment of Ti": 0.47, "spin moment of Ni": 0.54}, "volume_above_measured_percent": -6.2, "vCPU_hours": 153, "longest_run": "Our DFT code, HSE06+D3 single point (56 atoms, 16 k-points, spin-polarised): 2.6 h on 32 vCPUs (AMD EPYC)"}, {"method": "HSEsol", "program": "our DFT code", "qualified_as": {"magnetic order": "undecided"}, "values": {"magnetic order": "ferromagnetic", "net spin moment": 3.24, "spin moment of Ti": 0.47, "spin moment of Ni": 0.54}, "volume_above_measured_percent": -4.2, "vCPU_hours": 135, "longest_run": "Our DFT code, HSEsol relaxation (56 atoms, 16 k-points, spin-polarised, 7 steps): 2.1 h on 32 vCPUs (Intel Xeon)"}, {"method": "PBE0", "program": "our DFT code", "qualified_as": {"magnetic order": "undecided"}, "values": {"magnetic order": "ferromagnetic", "net spin moment": 4.11, "spin moment of Ti": 0.58, "spin moment of Ni": 0.63}, "volume_above_measured_percent": -1.3, "vCPU_hours": 137, "longest_run": "Our DFT code, PBE0 relaxation (56 atoms, 16 k-points, spin-polarised, 7 steps): 2.4 h on 32 vCPUs (AMD EPYC)"}, {"method": "r²SCAN0", "program": "our DFT code", "values": {"magnetic order": "ferromagnetic", "net spin moment": 3.58, "spin moment of Ti": 0.56, "spin moment of Ni": 0.7}, "volume_above_measured_percent": -1.8, "vCPU_hours": 178, "longest_run": "Our DFT code, r²SCAN0 relaxation (56 atoms, 16 k-points, spin-polarised, 7 steps): 2.9 h on 32 vCPUs (AMD EPYC)"}, {"method": "r²SCANh", "program": "our DFT code", "qualified_as": {"magnetic order": "undecided"}, "values": {"magnetic order": "ferromagnetic", "net spin moment": 3.11, "spin moment of Ti": 0.47, "spin moment of Ni": 0.52}, "volume_above_measured_percent": -1.6, "vCPU_hours": 103, "longest_run": "Our DFT code, r²SCANh relaxation (56 atoms, 16 k-points, spin-polarised, 5 steps): 94 min on 32 vCPUs (AMD EPYC)"}]}, "without_a_value": [{"methods": ["PBE+U in our DFT code"], "why": "Our set-up doesn't run it: PBE+U's Hubbard U and elements' energies were fitted to oxides, and don't hold in an alloy."}, {"methods": ["SCAN in VASP"], "why": "Our set-up doesn't run it."}, {"methods": ["OFR2 in VASP"], "why": "Our set-up doesn't run it."}]}